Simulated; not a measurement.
{"formula": "LaMnGa3", "space_group": "Pm-3m", "property": "relaxed structure and formation energy", "method": {"name": "r²SCAN", "program": "dft", "known_error": "On magnetic metals in our tests, it missed measured formation enthalpies by 0.08 eV per atom and volumes by 2% on average. Its competing phases and elements may have used any of our builds. Put on one zero, their energies agreed within 0.13 meV per atom in nine of ten, but about one magnetic run in fifty ended in another state."}, "notes": ["A learned potential took the relaxation's first steps, and DFT finished it. No distortion of lower symmetry was looked for, except any that an order of spins or orbitals brings, so the crystal may be unstable against one.", "The hull is built from a list of measured and predicted phases of these elements, in the same method. Most of those were relaxed by a learned potential and then loosely by DFT, which in a few left the potential's cell as it was.", "In our tests the cohesive energies of 22 transition metals missed by 0.4 eV per atom on average, and a compound carries its elements' errors in proportion.", "The states at the Fermi level are averaged over about 0.1 eV.", "Our list of phases has no other structure of this formula, so none was compared.", "r²SCAN can give a metal moments that are too large, or that the real one lacks, and can choose the wrong order."], "values": {"formation_energy_eV_per_atom": -0.46, "energy_above_hull_meV_per_atom": 126, "cohesive_energy_eV_per_atom": 3.6, "band_gap_eV": 0.0, "states_at_fermi_level_per_eV_per_atom": 0.27, "unenhanced_sommerfeld_coefficient_mJ_per_K2_per_mol_of_atoms": 0.64, "density_g_per_cm3": 6.56, "volume_Å3_per_atom": 20.41, "magnetic_order": "antiferromagnetic", "kind_of_order_is_decided_in_this_method": true, "net_moment_μB_per_formula_unit": 0.0, "dimensions_of_bonding": 3, "is_polar": false, "nearest_neighbours_Å": {"Mn–Ga": 2.34, "La–Ga": 3.3}, "neighbours": {"La": "12 Ga at 3.30 Å [cuboctahedron]", "Mn": "6 Ga at 2.34 Å [octahedron]", "Ga": "2 Mn at 2.34 Å (180° apart), 4 La at 3.30 Å and 8 Ga at 3.30 Å"}, "lowest_mixture_of_other_formulas": [{"formula": "LaGa2", "space_group": "P6/mmm", "share_of_atoms": 0.6, "formation_energy_eV_per_atom": -0.819, "structure_is_from": "the Materials Project"}, {"formula": "MnGa", "space_group": "P4/mmm", "share_of_atoms": 0.4, "formation_energy_eV_per_atom": -0.236, "structure_is_from": "the Materials Project"}], "energy_above_that_mixture_meV_per_atom": 126}, "structure": {"cell": {"a": 4.673}, "sites": [["La", "1a", 0, 0, 0], ["Mn", "1b", 0.5, 0.5, 0.5], ["Ga", "3c", 0, 0.5, 0.5]], "relaxed_in": "r²SCAN", "before_relaxation": {"source": "a calculated one from the Alexandria database", "space_group": "Pm-3m", "cell": {"a": 4.684}, "sites": [["La", "1a", 0, 0, 0], ["Mn", "1b", 0.5, 0.5, 0.5], ["Ga", "3c", 0, 0.5, 0.5]]}}, "notes_on_the_results": {"notes": ["The formation energy is relative to double hcp La, antiferromagnetic δ-Mn (lower in r²SCAN than its usual form) and α-Ga.", "Its electrons could fill whole bands, but these overlap the next by at least 0.71 eV."]}, "run_times": {"relaxation_and_ground_state": ["The learned potential PET-OMat, first guess at the structure, which DFT may not use (5 atoms): 7 s on 4 vCPUs (Intel Xeon).", "r²SCAN single point, 14 runs: from 6 s (5 atoms, 500 k-points, light settings) to 21 s (10 atoms, 216 k-points, spin-polarised, light settings) on 4 vCPUs (Intel Xeon), summing to 2.9 min.", "r²SCAN relaxation (5 atoms, 500 k-points, spin-polarised, 4 steps): 17 s on 4 vCPUs (Intel Xeon).", "r²SCAN single point with band energies (10 atoms, 432 k-points, bands at 45 k-points, spin-polarised): 17 s on 16 vCPUs (Intel Xeon).", "Together these used 18 vCPU-minutes."]}}